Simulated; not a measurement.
{"formula": "Mn3NpO6F2", "space_group": "C2/m", "property": "electric field gradients and quadrupole couplings", "method": {"name": "r²SCAN+U (U = 1.7 eV on Mn and 1 eV on Np)", "program": "dft", "known_error": "In our tests on 74 crystals, none a known magnet or with a U, 83 quadrupole couplings lay typically 10% from the measured ones, but small ones can be far off, and in four salts with nearly degenerate d orbitals Fe's Mössbauer splittings were mostly 1.6 to 3 times too large."}, "notes": ["The gradients are for atoms at rest. Vzz is the tensor's principal value of largest size. A coupling is the size of eQVzz/h, for the isotope's tabulated quadrupole moment Q (Stone, IAEA, INDC(NDS)-0833, 2021). A site's number counts its element's sites in the structure's order.", "Spin–orbit coupling is left out, which can move the gradients at and beside Np. In our tests it moved some heavy elements' by next to nothing, and Bi's in Bi₂Se₃ by over half.", "The gradients are those of the magnetic state, whose order, uneven filling of the orbitals or slight distortion can give a site a gradient or an asymmetry that the structure's symmetry forbids. Where it makes a site's atoms differ, the largest is given. An NQR line leaves out the hyperfine field of that order, which would split it.", "The remaining notes are on the crystal's structure and ground state.", "The ground state's moments on neptunium are the spins alone, without the orbital moments that spin–orbit coupling brings. The real moments on neptunium, and their order, may be quite different, or they may vanish.", "In our tests on oxides, the gap in r²SCAN with a U missed measured ones by 0.5 eV on average, and was about as often too wide as too narrow.", "r²SCAN+U can choose the wrong magnetic order, or give one to a crystal that really has none."], "caution": "Some of these results are doubtful; see the notes after them.", "structure": {"cell": {"a": 10.635, "b": 6.139, "c": 4.554, "beta": 94.79}, "sites": [["Mn", "2a", 0, 0, 0], ["Mn", "4f", 0.25, 0.25, 0.5], ["Np", "2d", 0, 0.5, 0.5], ["O", "4i", 0.3116, 0, 0.2998], ["O", "8j", 0.0852, 0.2577, 0.2766], ["F", "4i", 0.164, 0, 0.7595]], "relaxed_in": "r²SCAN+U (U = 1.7 eV on Mn and 1 eV on Np)", "starting_structure": "a calculated one from the Alexandria database"}, "values": {"sites": {"Mn1": {"Vzz_1e21_V_per_m2": 0.27, "asymmetry": 0.64, "Vzz_axis": "at 60° to its shortest bond (to F)", "isotope": "55Mn", "quadrupole_coupling_size_MHz": 2.13, "highest_NQR_line_MHz": 0.597}, "Mn2": {"Vzz_1e21_V_per_m2": 1.76, "asymmetry": 0.11, "Vzz_axis": "at 52° to its shortest bond (to O)", "isotope": "55Mn", "quadrupole_coupling_size_MHz": 14.0, "highest_NQR_line_MHz": 4.2}, "Np": {"Vzz_1e21_V_per_m2": null}, "O1": {"Vzz_1e21_V_per_m2": -4.49, "asymmetry": 0.5, "isotope": "17O", "quadrupole_coupling_size_MHz": 2.78, "highest_NQR_line_MHz": 0.798}, "O2": {"Vzz_1e21_V_per_m2": -6.17, "asymmetry": 0.45, "isotope": "17O", "quadrupole_coupling_size_MHz": 3.82, "highest_NQR_line_MHz": 1.1}, "F": {"Vzz_1e21_V_per_m2": -7.11, "asymmetry": 0.62}}}, "ground_state": {"method": "r²SCAN+U", "program": "dft", "energy_above_hull_meV_per_atom": 98, "magnetic_order": "ferromagnetic"}, "notes_on_the_results": {"notes": ["In 10²¹ V/m², Vzz comes out as −74.3 (asymmetry 0.98) at Np. That isn't given as a value, since the f shell may be partly filled, and this calculation can't be relied on for which of its orbitals are filled.", "By Löwdin's projections, Mn1's d orbitals hold 5.13 electrons, and dxy + dx²−y² − (dxz + dyz)/2 − dz² is +0.01, with z along the axis of Vzz; Mn2's d orbitals hold 5.02 electrons, and dxy + dx²−y² − (dxz + dyz)/2 − dz² is +0.12, with z along the axis of Vzz. These counts move charge from anions to cations, so they compare only between sites with like neighbours, and to about 0.03 electron. A positive imbalance makes Vzz more positive, but uneven p orbitals, which aren't counted, often outweigh it.", "Where the asymmetry is near 1, Vzz's sign and axis say little.", "The remaining notes are on the crystal's structure and ground state.", "The gap depends on the magnetic order: on the k-points of the final runs in r²SCAN+U, an order with opposed spins at +7.2 meV per Mn or Np atom has a gap about 0.4 eV wider than the given order's.", "The electrons with a U may settle in several states, and this is the lowest that a search found in this cell."]}, "run_times": {"this_property": ["r²SCAN+U single point with electric field gradients (12 atoms, 320 k-points, spin-polarised): 36 s on 16 vCPUs (Intel Xeon).", "r²SCAN+U single point (12 atoms, 320 k-points, spin-polarised): 41 s on 16 vCPUs (Intel Xeon).", "Together these used 21 vCPU-minutes."]}}